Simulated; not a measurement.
{"subject": "Segregation of S in place of Si to the (101) twin boundary of TiSi2 (C54)", "series": ["Guests in place of Si at the (101) twin boundary of TiSi2 (C54), in which the guest changes", "S in place of Si at the grain boundaries of TiSi2 (C54), in which the boundary changes"], "method": "Plane-wave PAW r²SCAN, at a cutoff of 360 eV, with no spin–orbit coupling, zero-point energy or entropy. The periodic cell has 168 sites and one guest for every 0.80 nm² of the boundary, 9.6 Å from its images. Its size is fixed, and its second boundary, whose atoms are held, is 14.5 Å away. The learned potential PET-MAD proposed forms at the boundary from 36 starts. r²SCAN relaxed 4 of those forms, mostly the likeliest to be lowest. The perfect crystal, in a cell of 96 sites, was searched likewise. Throughout, the perfect crystal included, the guest replaces one Si atom. It may prefer another sort of site, which isn't compared here. A guest beside a vacancy wasn't tried, and a large one may lie lower there. Relaxations ran to 0.015 eV/Å, looser than the program's default, on 6 k-points with a Gaussian smearing of 0.25 eV. Each energy is a single point on 24 k-points, at a smearing of 0.15 eV, with a search for lower electronic states, extrapolated to no smearing. In those the program solves a few k-points and interpolates to the rest, which isn't its default, and the search's trials take a coarser mesh. The other cells' meshes are about as dense. The other methods are such single points on r²SCAN's lowest structures, scaled to their own volume of TiSi2: PBEsol (330 eV, lengths × 0.996) and RPBE (330 eV, lengths × 1.0114). Neighbours are an element's atoms up to 1.25 times as far as its nearest. A segregation energy is a form's energy less that of the guest's lowest form in the perfect crystal, so a negative one means that the boundary binds it. Whether the guest would dissolve or precipitate isn't tested.", "known_errors": "In our tests on 6 cases in conducting compounds, twice the area moved the lowest segregation energy by 0.03 eV on average (3% of the mean size, and at most 0.05 eV), and the change in the work of separation by 0.02 eV on average (2% of the mean size, and at most 0.03 eV). Harder searches on other potentials found a form over 0.05 eV lower, in the bulk or at the boundary, in 1 of 20 random cases, and on the faces in 1 of 20. The wider cells were of NiAl, RuAl and TiN, the searches were in those, ZrN and TaN, and neither had a silicide or an antisite.", "lab_check": "Too few measurements could be compared to pass or fail our segregation energies in conducting compounds. Against the only one, a loosely measured free energy in NiAl, r²SCAN bound the guest too strongly, by 438% of the measured size.", "clean_boundary": {"method": "r²SCAN", "crystal": "C54", "disorientation_deg": 58.59, "energy_J_m2": 0.306, "excess_volume_A": -0.12, "work_of_separation_J_m2": 3.55, "roomiest_hole_radius_A": 1.76, "roomiest_hole_radius_in_the_bulk_A": 1.74, "repeat_in_coincidence_cells": 1, "found_by": "A search of 928 trials on interatomic potentials, ranked by the learned PET-MAD, varied the grains' slide, the boundary's number of atoms and its repeat, at the crystal's composition. r²SCAN relaxed the lowest candidates, and this is the lowest of those that ended soundly, or the simplest that ties with it."}, "in_the_perfect_crystal": [{"form": "in place of Si", "r²SCAN": {"site_without_the_guest": {"neighbours": "5 Si at a mean 2.66 Å and 5 Ti at a mean 2.67 Å", "Voronoi_volume_A3": 13.9}, "guest_to_neighbours_A": {"Ti": [2.47, 2.48, 2.66, 2.66, 2.74], "Si": [2.63, 2.64, 2.71, 2.92, 2.92, 3.22, 3.22, 3.24, 3.25]}, "guest_Voronoi_volume_A3": 14.2, "largest_move_of_the_host_A": 0.13, "guest_Bader_charge_e": -1.15}}], "at_the_boundary": [{"form": "in place of Si, on the plane", "such_places_per_nm2": 4.98, "r²SCAN": {"site_without_the_guest": {"neighbours": "8 Si at a mean 2.82 Å and 5 Ti at a mean 2.63 Å", "Voronoi_volume_A3": 13.6}, "guest_to_neighbours_A": {"Ti": [2.44, 2.5, 2.64, 2.64, 2.64], "Si": [2.67, 2.67, 2.85, 2.87, 2.87, 3.1, 3.19, 3.19, 3.28]}, "guest_Voronoi_volume_A3": 14.1, "largest_move_of_the_host_A": 0.17, "guest_Bader_charge_e": -1.17, "segregation_energy_eV": 0.17}}, {"form": "in place of Si, on the plane", "such_places_per_nm2": 4.98, "r²SCAN": {"site_without_the_guest": {"neighbours": "5 Ti at a mean 2.61 Å and 6 Si at a mean 2.72 Å", "Voronoi_volume_A3": 13.6}, "guest_to_neighbours_A": {"Ti": [2.44, 2.44, 2.56, 2.67, 2.67], "Si": [2.47, 2.82, 2.82, 2.9, 2.96]}, "guest_Voronoi_volume_A3": 14.0, "largest_move_of_the_host_A": 0.14, "guest_Bader_charge_e": -1.19, "segregation_energy_eV": 0.19}}, {"form": "in place of Si, 2.1 Å from the plane", "such_places_per_nm2": 9.95, "r²SCAN": {"site_without_the_guest": {"neighbours": "6 Si at a mean 2.71 Å and 5 Ti at a mean 2.66 Å", "Voronoi_volume_A3": 13.7}, "guest_to_neighbours_A": {"Ti": [2.46, 2.47, 2.62, 2.63, 2.78], "Si": [2.61, 2.61, 2.67, 2.88, 2.9, 3.13, 3.19, 3.23, 3.24]}, "guest_Voronoi_volume_A3": 13.9, "largest_move_of_the_host_A": 0.12, "guest_Bader_charge_e": -1.15, "segregation_energy_eV": 0.29}}, {"form": "in place of Si, 2.0 Å from the plane", "such_places_per_nm2": 9.95, "r²SCAN": {"site_without_the_guest": {"neighbours": "5 Si at a mean 2.62 Å and 5 Ti at a mean 2.67 Å", "Voronoi_volume_A3": 13.7}, "guest_to_neighbours_A": {"Ti": [2.49, 2.51, 2.58, 2.63, 2.81], "Si": [2.57, 2.64, 2.65, 2.87, 2.91, 3.17, 3.19]}, "guest_Voronoi_volume_A3": 14.0, "largest_move_of_the_host_A": 0.13, "guest_Bader_charge_e": -1.16, "segregation_energy_eV": 0.33}}], "lowest_form": {"segregation_energy_eV": {"r²SCAN": 0.17, "PBEsol": 0.15, "RPBE": 0.12}, "agreement": "The methods agree on the sign. In r²SCAN, PBEsol and RPBE the guest prefers the bulk. They span 0.05 eV, or 29% of the largest."}, "cohesion": {"method": "The cell is parted at the weakest cut that was found for the clean boundary (others may be as weak) by 13 Å of vacuum, with a dipole correction, and relaxed. The change in the work of separation is the guest's energy on the faces less that in its lowest form at the boundary (Rice and Wang's measure), so a positive one strengthens it and a negative one embrittles it. This is ideal brittle parting, with no plasticity, and it matters only as far as the guest gathers there. r²SCAN relaxed 3 of the potential's forms on the faces.", "lab_check": "Too few measurements could be compared to pass or fail our changes to cohesion in conducting compounds. r²SCAN had the right sign for 0 of 2 guests that mechanical tests find to strengthen NiAl's boundaries, or for 2 of 2 with the guest left where the cut finds it. No other compound was checked.", "doubts": ["Some of these results are doubtful; see the notes after them."], "with_the_guest_in_its_lowest_form_on_or_just_under_either_face": {"form": "in place of Si, 1.1 Å beyond the outermost plane of a face that ends in Si and Ti", "r²SCAN": {"site_without_the_guest": {"neighbours": "4 Ti at a mean 2.58 Å and 5 Si at a mean 2.84 Å"}, "guest_off_that_site_A": 1.16, "guest_to_neighbours_A": {"Ti": [2.33, 2.48, 2.5]}, "largest_move_of_the_host_A": 1.5, "guest_Bader_charge_e": -1.14, "change_in_work_function_eV": 0.28, "segregation_energy_eV": -2.1}, "change_in_work_of_separation_eV_per_guest": {"r²SCAN": -2.27, "PBEsol": -1.59, "RPBE": -2.1}, "at_this_coverage": {"r²SCAN": {"J_m2": -0.45, "percent_of_the_clean_work": -12.7}}, "agreement": "The methods agree on the sign. In r²SCAN, PBEsol and RPBE it lowers the work of separation of the boundary. They span 0.68 eV, or 30% of the largest."}, "with_the_guest_left_where_that_cut_finds_it": "the same form", "notes_on_the_results": {"doubts": ["The host's moves on the faces count from a stored cell, which moves by up to 0.6 Å with no guest.", "In r²SCAN, on the faces, the cell without the guest is magnetic, which may be an artefact."]}}, "structure": {"about": "The lowest form at the boundary, relaxed in r²SCAN, in Å, from the guest outwards. The boundary is normal to z.", "cell": [[8.228, 4.885, 0.0], [-8.228, 4.885, 0.0], [0.0, 0.0, 28.94]], "atoms": "S 0.00 0.00 0.00; Ti 0.69 2.34 0.00; Ti 0.68 -2.40 0.00; Ti 2.64 -0.02 0.00; Ti -1.35 1.10 1.99; Ti -1.35 1.10 -1.99; Si -0.65 -1.36 2.20; Si -0.65 -1.36 -2.20; Si -2.85 0.15 0.00; Si 1.49 1.18 2.15; Si 1.49 1.18 -2.15; Si -2.08 -2.30 0.00; Si 2.02 -1.31 -2.10; Si 2.02 -1.31 2.10; Si -2.05 2.57 0.00; Si 3.37 2.41 0.00; Si -0.63 3.56 2.04; Si -0.63 3.56 -2.04; Ti -3.41 -1.31 -2.01; Ti -3.41 -1.31 2.01; Si 3.37 -2.46 0.00; Ti 0.69 -0.15 4.14; Ti 0.69 -0.15 -4.14; Ti -1.38 -3.76 1.97; Ti -1.38 -3.76 -1.97; Si 1.41 -3.75 2.06; Si 1.41 -3.75 -2.06; Si 2.03 3.60 -2.08; Si 2.03 3.60 2.08; Si -2.11 -0.11 4.12; Si -2.11 -0.11 -4.12; Si 4.08 1.13 2.04; Si 4.08 1.14 -2.04; Si -0.03 2.29 -4.15; Si -0.03 2.29 4.15; Si -4.17 1.14 2.04; Si -4.17 1.14 -2.04; Si 0.00 -2.61 4.19; Si 0.00 -2.61 -4.19; Ti 4.82 -1.31 2.00; Ti 4.82 -1.31 -2.00; Si 3.47 -0.15 4.14; Si 3.48 -0.15 -4.14; Si 5.41 0.15 0.00; Si -2.69 2.33 4.11; Si -2.69 2.33 -4.11; Ti 2.76 2.30 4.14; Ti 2.76 2.30 -4.14; Ti -5.50 -0.02 0.00; Si -2.69 -2.56 4.11; Si -2.69 -2.56 -4.11; Ti 2.75 -2.59 4.14; Ti 2.75 -2.59 -4.14; Si -4.75 -0.15 4.14; Si -4.75 -0.15 -4.14; Si -0.64 1.03 6.21; Si -0.64 1.03 -6.21; Ti -1.36 -1.42 6.19; Ti -1.36 -1.42 -6.19; Si 1.42 -1.43 6.22; Si 1.42 -1.43 -6.22; Si 2.02 1.01 6.21; Si 2.02 1.01 -6.21; Ti -3.42 1.03 6.19; Ti -3.42 1.03 -6.19; Ti -1.36 3.47 6.18; Ti -1.36 3.47 -6.18; Si 1.42 3.46 6.22; Si 1.42 3.45 -6.22; Si -0.66 -3.87 6.22; Si -0.65 -3.87 -6.22; Si 6.14 -0.12 4.10; Si 6.14 -0.12 -4.10; Si 4.09 -1.42 6.21; Si 4.09 -1.42 -6.21; Si -4.14 -1.42 6.21; Si -4.14 -1.41 -6.21; Ti 4.81 1.03 6.18; Ti 4.81 1.03 -6.19; Si -8.15 -0.05 0.00; Si -0.02 -0.26 8.28; Si -0.02 -0.26 -8.28; Ti -7.53 -0.16 4.13; Ti -7.53 -0.16 -4.13; Ti 0.69 2.18 8.30; Ti 0.69 2.18 -8.30; Si -2.70 -0.24 8.27; Si -2.70 -0.24 -8.27; Ti 2.75 -0.26 8.30; Ti 2.75 -0.26 -8.30; Ti 0.69 -2.70 8.30; Ti 0.69 -2.70 -8.30; Si -2.09 2.20 8.27; Si -2.09 2.20 -8.27; Si -6.20 1.01 6.22; Si -6.20 1.01 -6.22; Si -2.09 -2.68 8.27; Si -2.09 -2.68 -8.27; Si 3.47 2.19 8.28; Si 3.47 2.18 -8.28; Si 3.47 -2.70 8.28; Si 3.47 -2.70 -8.28; Si -0.02 4.62 -8.28; Si -0.02 4.62 8.28; Ti -5.48 -0.26 8.30; Ti -5.48 -0.26 -8.30; Si 5.53 -0.24 8.27; Si 5.53 -0.24 -8.27; Ti -1.36 0.92 10.34; Ti -1.36 0.92 -10.34; Si -0.64 -1.52 10.34; Si -0.64 -1.52 -10.35; Si 1.43 0.89 -10.38; Si 1.43 0.89 10.38; Si 2.02 -1.55 -10.38; Si 2.02 -1.55 10.38; Si -0.64 3.36 10.34; Si -0.64 3.36 -10.35; Ti -3.42 -1.52 10.34; Ti -3.42 -1.52 -10.34; Si 2.02 3.33 -10.38; Si 2.02 3.34 10.38; Si 4.08 0.92 10.34; Si 4.08 0.92 -10.34; Ti -1.36 -3.97 10.34; Ti -1.36 -3.97 -10.34; Si -4.14 0.92 10.34; Si -4.14 0.92 -10.34; Si 1.43 -3.99 10.38; Si 1.43 -3.99 -10.38; Ti 4.81 -1.52 10.34; Ti 4.81 -1.52 -10.34; Ti 0.70 -0.37 12.49; Ti 0.70 -0.37 -12.49; Si -2.09 -0.36 12.40; Si -2.10 -0.36 -12.40; Si -0.05 2.07 -12.43; Si -0.04 2.07 12.43; Si -0.05 -2.81 -12.43; Si -0.05 -2.81 12.43; Si -2.69 2.09 12.40; Si -2.69 2.09 -12.40; Si 3.49 -0.37 12.43; Si 3.49 -0.37 -12.43; Ti 2.74 2.08 12.49; Ti 2.74 2.08 -12.49; Si -2.69 -2.80 12.40; Si -2.69 -2.80 -12.40; Ti 2.74 -2.81 12.49; Ti 2.74 -2.81 -12.49; Si -4.74 -0.37 -12.43; Si -4.74 -0.37 12.43; Si 6.13 -0.36 12.40; Si 6.13 -0.36 -12.40; Si -0.75 0.81 14.47; Ti -7.53 -0.37 12.49; Ti -7.53 -0.37 -12.49; Ti -1.38 -1.64 14.47; Si 2.12 0.60 14.47; Si 1.32 -1.84 14.47; Si 1.32 3.04 14.47; Ti -3.40 0.81 14.47; Ti -1.38 3.25 14.47; Si -0.75 -4.08 14.47; Si -4.04 -1.63 14.47; Si 4.19 -1.63 14.47; Ti 4.83 0.81 14.47; Si -6.11 0.60 14.47"}, "run_times": ["relaxations with the learned potential PET-MAD, which propose the guest's sites, 3 runs (96 to 168 atoms): 54 to 287 s each on 16 vCPUs (AMD EPYC, Intel Xeon).", "r²SCAN relaxation, 8 runs (96 to 168 atoms): 67 to 299 s each on 8 vCPUs (AMD EPYC, Intel Xeon).", "r²SCAN single point, with a search for lower electronic states, in the DFT code, 2 runs (96 atoms): 236 to 284 s each on 8 vCPUs (AMD EPYC, Intel Xeon).", "PBEsol stresses of the perfect crystal, for its lattice, in the DFT code (6 atoms): 76 s on 16 vCPUs (AMD EPYC).", "PBEsol single point, with a search for lower electronic states, in the DFT code, 2 runs (96 atoms): 142 to 220 s each on 8 vCPUs (AMD EPYC, Intel Xeon).", "RPBE stresses of the perfect crystal, for its lattice, in the DFT code (6 atoms): 59 s on 16 vCPUs (AMD EPYC).", "RPBE single point, with a search for lower electronic states, in the DFT code, 2 runs (96 atoms): 121 to 164 s each on 8 vCPUs (AMD EPYC, Intel Xeon).", "r²SCAN single point, with a search for lower electronic states, in the DFT code, 2 runs (168 atoms): 30 to 74 s each on one H200.", "r²SCAN single point, with a search for lower electronic states, in the DFT code, 4 runs (168 atoms): 370 to 550 s each on 16 vCPUs (AMD EPYC, Intel Xeon).", "PBEsol single point, with a search for lower electronic states, in the DFT code, 3 runs (168 atoms): 18 to 33 s each on one H200.", "RPBE single point, with a search for lower electronic states, in the DFT code, 2 runs (168 atoms): 17 to 27 s each on one H200.", "RPBE single point, with a search for lower electronic states, in the DFT code (168 atoms): 246 s on 16 vCPUs (AMD EPYC).", "r²SCAN relaxation, in which at least one calculation stopped for want of memory, 7 runs: 290 to 765 s each on 8 vCPUs (AMD EPYC, Intel Xeon).", "r²SCAN relaxation (168 atoms): 1,142 s on 16 vCPUs (AMD EPYC).", "r²SCAN relaxation, 6 runs (168 atoms): 34 to 45 s each on one H100.", "r²SCAN single point, with a search for lower electronic states, in the DFT code (168 atoms): 69 s on one H100.", "PBEsol single point, with a search for lower electronic states, in the DFT code (168 atoms): 32 s on one H100.", "RPBE single point, with a search for lower electronic states, in the DFT code (168 atoms): 36 s on one H100."]}